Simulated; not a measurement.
{"formula": "Y4TiO4Se4", "space_group": "C2/m", "property": "point defect", "of": {"defect": "Se vacancy", "site": ["Se", "4i", 0.1162, 0, 0.6332]}, "method": {"name": "r²SCAN supercell at one k-point, searched from several starting structures in PBEsol, corrected for its size, and set against HSE06's band edges", "program": "VASP 6.6.1, with our DFT code for the band edges and the permittivity, and pydefect 0.10.1 for the correction", "known_error": "Seven anion vacancies' levels were 0.6 eV from measured ones on average; formation energies were 0.5 eV off for Schottky and Frenkel pairs, nearly all in halides, and a like calculation of neutral oxygen vacancies was 0.8 eV off."}, "notes": ["Charges from +2 to 0 were calculated, in a supercell of 52 atoms whose images lie 9.6 Å apart. There, at one mean-value k-point, away from Γ, VASP relaxed six defect structures with PBEsol, and then, with r²SCAN, the best at each charge that the defect held. A relaxation stops, often at its first step in the second functional, once it is predicted to gain under 4 meV more in the first or 8 meV in the second, and that gain is counted. One that runs out of steps may have up to 50 meV left. The size correction (after Kumagai and Oba) uses a static permittivity taken as 15 to over 200 by axis. In our DFT code's perturbation theory with r²SCAN a polar vibration is imaginary, at 120i cm⁻¹, so the crystal has no static permittivity of its own, and that vibration is taken as real and very soft. Of two sites it is on the one that is lowest at a charge of +2, by 0.23 eV in PBEsol. Its other charges were started only there, and on another site its levels may differ."], "caution": "Some of these results are doubtful; see the notes after them.", "values": {"host_band_gap_eV": 1.19, "stable_charges": [2, 1, 0], "further_charges_may_be_stable": true, "transition_levels": [{"charges": "+2/+1", "above_valence_band_eV": 1.18, "below_conduction_band_eV": 0.01, "kind": "shallow donor"}, {"charges": "+1/0", "above_valence_band_eV": 1.19, "below_conduction_band_eV": 0.0, "kind": "shallow donor"}], "formation_energy_with_fermi_level_at_valence_band_top_eV": {"+2": -1.61, "+1": -0.43, "0": 0.76}, "formation_energy_with_fermi_level_in_mid_gap_eV": -0.42, "growth_for_these_energies": {"favours_the_defect": "most", "chemical_potentials_from_elements_at_0_K_eV": {"Se": -1.32}, "in_equilibrium_with": ["solid Y₂O₂Se from the Materials Project", "solid Ti₃Se₄ from the Materials Project"]}, "opposite_growth": {"chemical_potentials_from_elements_at_0_K_eV": {"Se": 0.0}, "in_equilibrium_with": ["elemental Se"], "adds_to_formation_energy_eV": 1.32}}, "structure": {"cell": {"a": 15.686, "b": 3.719, "c": 9.623, "beta": 117.78}, "sites": [["Y", "4i", 0.2227, 0, 0.3284], ["Y", "4i", 0.4745, 0, 0.6688], ["Ti", "2a", 0, 0, 0], ["O", "4i", 0.0519, 0, 0.2223], ["O", "4i", 0.3173, 0, 0.59], ["Se", "4i", 0.1162, 0, 0.6332], ["Se", "4i", 0.3774, 0, 0.9837]], "relaxed_in": "r²SCAN", "starting_structure": "a guess, made by putting other elements into another crystal's structure, and relaxing or resizing it with learned potentials"}, "ground_state": {"method": "r²SCAN", "program": "our DFT code", "energy_above_hull_meV_per_atom": 0, "magnetic_order": "none"}, "notes_on_the_results": {"notes": ["By its imaginary polar vibration the perfect crystal would distort at 0 K, and these numbers are for the undistorted form.", "Aligned by the mean electrostatic potential, HSE06's valence-band top lies 0.26 eV below r²SCAN's, and its conduction-band bottom 0.31 eV above r²SCAN's, whose gap is 0.63 eV with the supercell's settings. Unless it is said below, a deep level stays put while those edges move, so its depth changes by that edge's shift.", "The level (+2/+1) is shallow: no deeper state of its electron was found by a search that began in PBEsol, and a hydrogen-like model with a calculated band mass of 0.51 free-electron masses binds it by roughly 0.013 eV. The level (+1/0) is shallow: no deeper state of its electron was found by a search that began in PBEsol, and a hydrogen-like model with a calculated band mass of 0.51 free-electron masses binds it by under 0.01 eV.", "At a charge of +2, its 6 nearest Y (at first 3.02 to 3.17 Å away) move about 0.1 Å outwards, its nearest Se (at first 3.34 Å away) moves about 0.65 Å inwards, and its 5 nearest O (at first 3.35 to 3.60 Å away) move about 0.05 Å inwards.", "No run was made at a negative charge, since the search stops where PBEsol shows no level of the defect's own for more electrons, so such a state isn't ruled out.", "O₂ is taken as no richer than at 1000 K and 1 bar, and all else is at 0 K. With the Fermi level less than 0.80 eV above the valence-band top its energy is below zero, so it would form until it had pushed the Fermi level back.", "The remaining notes are on the crystal's structure and ground state.", "At its size, the gap in r²SCAN is typically 20 to 40% too narrow, by our tests, and can be under half the real one."]}, "run_times": {"this_property": ["Our DFT code, r²SCAN single point (13 atoms, 48 k-points): 14 s on 4 vCPUs (AMD EPYC).", "Our DFT code, HSE06 single point with band energies (13 atoms, 81 k-points, bands at 5 k-points): 4.1 min on 16 vCPUs (AMD EPYC).", "Our DFT code, r²SCAN single point with band energies (13 atoms, 81 k-points, bands at 4 k-points): 12 s on 4 vCPUs (AMD EPYC).", "Our DFT code, r²SCAN DFPT Γ-point phonons, permittivity and Born charges with their ground state (13 atoms, 160 k-points, 810-point k-mesh for the density and further k-points of its own for the field's response): 7.6 min on 16 vCPUs (AMD EPYC).", "pydefect, finite-size charge corrections, 5 runs: 2 to 3 s each on 4 vCPUs (AMD EPYC), summing to 11 s.", "Its runs, timed or not, include those on the perfect crystal, and any on an element, but not those behind its hull of competing phases."]}}